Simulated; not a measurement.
{"material": "amorphous Ni₅₀Ti₅₀", "nominal_atomic_percent": {"Ni": 50, "Ti": 50}, "how_its_cells_were_made": "The learned potential PET-MAD-S 1.6 cooled 6 melts of about 100 atoms (starting temperature 1600 to 1700 K) at 13 to 14 K/ps, with its pressure corrected to DFT's, to 45% of their starting temperature, and then to 300 K in a few ps. VASP, in r²SCAN at one k-point, without spin, then relaxed each glass's atoms and volume at 0 K. So fast a quench leaves more disorder than a real glass has, and the composition may really crystallise or unmix.", "cell": "Number 2 of 6. One cell's values scatter about the glass's.", "atoms_in_the_cell": {"Ni": 50, "Ti": 50}, "structure": {"method": "A learned potential's quench, relaxed in r²SCAN by VASP.", "cubic_cell_side_angstrom": 11.053, "positions_angstrom": {"Ni": [[9.96, 10.07, 5.74], [2.57, 5.46, 10.17], [0.31, 10.72, 0.84], [5.78, 0.89, 8.25], [0.45, 0.75, 4.41], [4.59, 7.28, 7.02], [10.99, 6.4, 2.74], [1.9, 5.05, 2.95], [9.79, 4.35, 10.2], [2.11, 7.72, 6.08], [1.25, 3.52, 9.93], [6.01, 5.84, 1.13], [4.41, 5.72, 3.33], [2.02, 9.7, 4.4], [8.6, 8.81, 7.64], [2.14, 3.14, 1.34], [11.02, 7.89, 4.89], [8.21, 1.53, 8.23], [2.81, 0.91, 5.1], [2.17, 1.15, 10.95], [5.94, 3.48, 0.44], [4.97, 4.93, 9.98], [9.96, 3.96, 5.94], [6.28, 8.75, 6.06], [7.04, 2.0, 1.91], [2.81, 8.91, 8.29], [9.52, 6.34, 6.69], [6.34, 3.07, 8.97], [7.57, 4.85, 5.72], [9.16, 8.0, 2.78], [9.06, 9.97, 1.16], [9.75, 9.12, 9.95], [2.14, 6.9, 1.08], [2.47, 3.98, 7.76], [3.41, 0.3, 7.55], [4.97, 1.85, 4.03], [8.42, 3.18, 3.98], [3.96, 10.64, 1.1], [9.13, 6.2, 1.04], [5.51, 9.45, 10.77], [7.3, 8.2, 9.59], [2.08, 9.32, 1.94], [5.18, 4.05, 5.17], [5.88, 1.14, 10.78], [9.85, 0.56, 10.29], [5.37, 0.26, 5.87], [7.12, 6.58, 2.97], [4.26, 7.96, 4.45], [8.68, 10.29, 3.72], [0.87, 7.4, 9.74]], "Ti": [[3.28, 5.42, 5.59], [7.08, 6.84, 7.7], [8.1, 2.32, 10.63], [5.99, 6.44, 5.07], [10.03, 10.89, 8.0], [4.39, 1.92, 1.53], [9.45, 6.78, 9.49], [10.99, 2.33, 0.46], [7.51, 7.99, 0.87], [0.04, 3.38, 3.24], [7.33, 5.29, 10.28], [5.52, 9.44, 8.23], [5.02, 7.22, 10.05], [9.55, 1.56, 5.52], [1.06, 10.13, 9.51], [4.26, 10.55, 3.46], [3.81, 2.93, 9.71], [10.95, 9.66, 3.2], [4.07, 2.38, 6.61], [2.12, 7.4, 3.5], [0.06, 8.1, 7.48], [3.79, 9.53, 6.08], [6.64, 9.03, 3.71], [6.54, 10.63, 1.62], [7.6, 10.78, 6.56], [1.2, 10.55, 6.5], [6.9, 2.53, 6.32], [10.95, 8.15, 0.82], [1.75, 0.8, 2.43], [0.47, 5.19, 0.65], [5.27, 4.78, 7.63], [3.92, 0.05, 9.79], [4.69, 7.98, 1.94], [10.31, 2.6, 8.46], [0.29, 5.14, 8.22], [9.14, 5.61, 3.98], [2.74, 6.53, 8.2], [3.74, 4.98, 1.16], [3.11, 3.23, 3.76], [6.23, 4.02, 3.02], [1.16, 2.74, 6.04], [8.62, 8.07, 5.27], [8.39, 4.37, 7.96], [8.87, 3.92, 1.61], [7.68, 10.58, 9.89], [0.62, 5.58, 5.32], [2.83, 8.69, 10.83], [7.1, 0.93, 4.07], [9.43, 1.12, 2.26], [1.62, 1.55, 8.56]]}}, "density": {"method": "The volume that VASP's r²SCAN gave after the learned potential's quench.", "known_error": "Against 31 measured amorphous metals it was 3% high on average, and its root-mean-square error in a change was 9%.", "g_per_cm3": 6.55}, "resistivity": {"method": "Calculated by the Kubo–Greenwood formula, in r²SCAN without spin, by our plane-wave PAW DFT code, at 500 eV on a shifted 3×3×3 mesh. The formula's delta function is broadened to a half-width of 0.1 eV at 1/e of its height. The conductivity is averaged over the axes. The structure is VASP's relaxed one, with no thermal motion, so the temperature enters only by the Fermi function. Spin–orbit coupling, localisation beyond the cell, and a real sample's impurities, voids and surfaces are left out.", "known_error": "It narrowly missed our bar on 93 measured amorphous metals with under 40% of Mn, Fe and Co. It was about 10% low on average, and the root-mean-square error of the logarithm was 26% (32% among films), against 53% for one constant. By a split made afterwards, the 71 that are based on transition metals give 21% against 28%, with 83% of clearly different pairs in the right order, where our bar is 85%. All ten that measure over 300 µΩ cm came out at 0.4 to 0.7 of that. Only one of the 93 held nitrogen, and none was a boride or phosphide of an early transition metal.", "cautions": ["Some of these results are doubtful; see the notes after them."], "at_300_k_microohm_cm": 218.0, "at_other_broadenings_microohm_cm": {"0.05 eV": 234.0, "0.2 eV": 210.0, "0.4 eV": 190.0}, "notes_on_the_results": {"cautions": ["In this cell, the program found no broadening at which the conductivity is level at 300 K.", "The ten checked alloys that were calculated at over 200 µΩ cm came out at 0.5 to 1.4 of their measured values, and mostly too low."]}}, "density_of_states": {"method": "Our sums over the same levels, in r²SCAN without spin, by our plane-wave PAW DFT code, each broadened by exp(−x²/s²) with s = 0.15 eV, and counting both spins.", "known_error": "It wasn't checked against measurements. A measured Sommerfeld coefficient is larger than the bare one, by the electrons' coupling to vibrations and spins.", "at_the_fermi_level_per_ev_and_atom": 0.86}, "run_times": ["r²SCAN ground state and Kubo–Greenwood sums in our DFT code (100 atoms): 282 s on 16 vCPUs (AMD EPYC)."]}